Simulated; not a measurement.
{"formula": "PbCe2Br8", "space_group": "C2/m", "property": "orbital make-up of the electronic states", "method": {"name": "r²SCAN+rVV10, with Löwdin's projections of the states", "program": "our DFT code", "known_error": "In our tests on 61 crystals, our DFT code and VASP agreed within 0.05 eV on a centre and 1 point on a share nine times in ten, but another choice of orbitals often changes a share by 10 to 60% of itself, and typically moves a centre by 0.1 eV, or by 0.3 for an early metal's d and 0.7 for a metal's p."}, "notes": ["Our DFT code projects the states on free atoms' orbitals, made orthogonal by Löwdin's method, and our own script averages over energy, so counts and shares are approximate.", "A shell's centre is the mean energy of the middle 80% of its filled states, over all its element's atoms, and its marks are the means around their 10% and 90% points. Its count includes its share of the bonds, so a formally empty shell has one too.", "Energies are from the valence-band top, and states are counted down to −12 eV, or −17 for Pb 6s, Pb 6p, Ce 5d and Br 4p. A shell may have gaps between its marks, so its centre is a mean and needn't be a level. Weight in a distant band can pull a mark far out, and the centre too.", "The shares of the highest filled and the lowest empty state are means over any states that are degenerate with them. Those within 0.3 eV can differ, since a flatter band nearby can outweigh that state.", "Most metals' empty p shells aren't projected on, so their neighbours' counts and shares take in part of that weight.", "The d shell of Ce is wide enough to take in part of the neighbours' states, so its weight in the filled states can be too high.", "These states are calculated without spin–orbit coupling, which would split Br 4p, Ce 4f and Pb 6p.", "The remaining notes are on the crystal's structure and ground state.", "r²SCAN leaves the 4f electron of trivalent Ce at the Fermi level, which can make an insulator a metal. A partly filled 4f shell has several states in r²SCAN, and a calculation can end in one that is up to 0.1 eV per atom above the lowest.", "r²SCAN+rVV10 can choose the wrong magnetic order, or give one to a crystal that really has none."], "caution": "The crystal's structure or ground state is in some doubt; see the notes after the results.", "values": {"filled_shells": {"Pb 6s": {"electrons_per_atom": 2.0, "centre_eV": -7.41, "lower_mark_eV": -8.6, "upper_mark_eV": -1.5}, "Pb 6p": {"electrons_per_atom": 1.4, "centre_eV": null, "lower_mark_eV": null, "upper_mark_eV": -2.4}, "Ce 5d": {"electrons_per_atom": 1.6, "centre_eV": null, "lower_mark_eV": null, "upper_mark_eV": -2.3}, "Ce 4f": {"electrons_per_atom": 1.2, "centre_eV": -0.24, "lower_mark_eV": -2.4, "upper_mark_eV": 0.0}, "Br 4p": {"electrons_per_atom": 5.3, "centre_eV": -2.89, "lower_mark_eV": -4.2, "upper_mark_eV": -1.7}}, "shares_within_0.3_eV_of_the_valence_band_top_percent": {"Ce 4f": 98, "Br 4p": 1}, "shares_within_0.3_eV_of_the_conduction_band_bottom_percent": {"Ce 4f": 97, "Br 4p": 2, "Ce 5d": 1}, "shares_of_the_highest_filled_state_percent": {"Ce 4f": 98, "Br 4p": 2}, "shares_of_the_lowest_empty_state_percent": {"Ce 4f": 97, "Br 4p": 2, "Ce 5d": 1}}, "structure": {"cell": {"a": 21.69, "b": 4.237, "c": 7.74, "beta": 90.38}, "sites": [["Pb", "2a", 0, 0, 0], ["Ce", "4i", 0.3388, 0, 0.6675], ["Br", "4i", 0.1097, 0, 0.548], ["Br", "4i", 0.1405, 0, 0.044], ["Br", "4i", 0.2638, 0, 0.3144], ["Br", "4i", 0.4804, 0, 0.7331]], "relaxed_in": "r²SCAN+rVV10", "starting_structure": "a calculated one from the Alexandria database"}, "ground_state": {"method": "r²SCAN+rVV10", "program": "our DFT code", "energy_above_hull_meV_per_atom": 39, "magnetic_order": "antiferromagnetic", "kind_of_order_is_decided_in_this_method": false}, "notes_on_the_results": {"notes": ["Part of Pb 6p lies far down, among the s bands, which pull its lower mark down to −14.9 eV, and can pull its centre too, which comes out at −4.80 eV, so neither is given as a value.", "Part of Ce 5d lies far down, among the s bands, which pull its lower mark down to −13.9 eV, and can pull its centre too, which comes out at −4.32 eV, so neither is given as a value.", "The remaining notes are on the crystal's structure and ground state.", "The magnetic order is undecided, since the states that were compared may fill their orbitals differently.", "In its magnetic order, a distortion shifts atoms by up to 0.01 Å, which is averaged out in the structure that is given.", "Beside the open 4f shell of trivalent Ce, the gap in r²SCAN+rVV10 usually opens at the 4f levels, and one of this size was typically a third of HSE06's in our tests."]}, "run_times": {"this_property": ["Our DFT code, r²SCAN+rVV10 single point with density of states (22 atoms, 36 k-points, 245-point k-mesh for the density of states, spin-polarised): 9.4 min on 16 vCPUs (Intel Xeon)."]}}